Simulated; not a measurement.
{"formula": "SrAgAs", "space_group": "I4_1md", "property": "electric field gradients and quadrupole couplings", "method": {"name": "r²SCAN+rVV10", "program": "dft", "known_error": "In our tests on 74 crystals, 83 quadrupole couplings of various elements lay typically 10% from the measured ones, and within 25% four times in five, though small ones can be far off."}, "notes": ["The gradients are for atoms at rest. Vzz is the tensor's principal value of largest size. A coupling is the size of eQVzz/h, for the isotope's tabulated quadrupole moment Q (Stone, IAEA, INDC(NDS)-0833, 2021)."], "caution": "Some of these results are doubtful; see the notes after them.", "values": {"sites": {"Sr": {"Vzz_1e21_V_per_m2": -2.23, "asymmetry": 0.46, "isotope": "87Sr", "quadrupole_coupling_size_MHz": 16.4, "highest_NQR_line_MHz": 2.69}, "Ag": {"Vzz_1e21_V_per_m2": 22.3, "asymmetry": 0.01}, "As": {"Vzz_1e21_V_per_m2": -10.0, "asymmetry": 0.26, "Vzz_axis": "at right angles to c", "isotope": "75As", "quadrupole_coupling_size_MHz": 75.4, "highest_NQR_line_MHz": 38.2}}}, "structure": {"cell": {"a": 4.39, "c": 15.626}, "sites": [["Sr", "4a", 0, 0, 0], ["Ag", "4a", 0, 0, 0.4163], ["As", "4a", 0, 0, 0.5816]], "relaxed_in": "r²SCAN+rVV10", "starting_structure": "a calculated one from the Alexandria database"}, "ground_state": {"method": "r²SCAN+rVV10", "program": "dft", "energy_above_hull_meV_per_atom": 75, "magnetic_order": "none"}, "notes_on_the_results": {"notes": ["By Löwdin's projections, As's p orbital along the axis of Vzz holds 1.47 electrons, and the two across it 1.34 each on average. These counts move charge from anions to cations, so they compare only between sites with like neighbours, and to about 0.03 electron. In our tests an imbalance of under 0.2 electron followed the gradient poorly.", "At Sr and Ag, a coarser mesh of k-points may change the gradient by up to a quarter, or by 0.04 × 10²¹ V/m² where it is small.", "The remaining notes are on the crystal's structure and ground state.", "The crystal lies 75 meV per atom above another structure of this formula, a measured one (COD 7209311) in space group P6_3/mmc.", "The ground state's bands, in r²SCAN+rVV10, touch or overlap only slightly, and that functional can close a real gap."]}, "run_times": {"this_property": ["r²SCAN+rVV10 single point with electric field gradients (6 atoms, 2,700 k-points): 27 s on 16 vCPUs (Intel Xeon).", "r²SCAN+rVV10 single point with electric field gradients (6 atoms, 1,200 k-points): 39 s on 4 vCPUs (Intel Xeon).", "r²SCAN+rVV10 single point (6 atoms, 576 k-points): 36 s on 4 vCPUs (Intel Xeon).", "Together these used 12 vCPU-minutes."]}}